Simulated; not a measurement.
{"formula": "SrMgAl", "space_group": "C2/m", "property": "orbital make-up of the electronic states", "method": {"name": "r²SCAN, with Löwdin's projections of the states", "program": "our DFT code", "known_error": "In our tests on 61 crystals, our DFT code and VASP agreed within 0.05 eV on a centre and 1 point on a share nine times in ten, but another choice of orbitals often changes a share by 10 to 60% of itself, and typically moves a centre by 0.1 eV, or by 0.3 for an early metal's d and 0.7 for a metal's p."}, "notes": ["Our DFT code projects the states on free atoms' orbitals, made orthogonal by Löwdin's method, and our own script averages over energy, so counts and shares are approximate.", "A shell's centre is the mean energy of the middle 80% of its filled states, over all its element's atoms, and its marks are the means around their 10% and 90% points. Its count includes its share of the bonds, so a formally empty shell has one too.", "Energies are from the Fermi level, and states are counted down to −17 eV. A shell may have gaps between its marks, so its centre is a mean and needn't be a level. Weight in a distant band can pull a mark far out, and the centre too.", "Densities of states are of both spins, and are converged to about 5%, except beside narrow peaks and in dips. Those at the Fermi level are averaged over about 0.1 eV, so beside a steep edge they take in its tail.", "The rest of the states lies in shells that aren't named, such as most elements' outer s, or in no orbital, as between the atoms. Most metals' empty p shells aren't projected on, so their neighbours' counts and shares take in part of that weight.", "The empty d shell of Sr is projected on for the shares, and not for the counts.", "The d shell of Sr is wide enough to take in part of the neighbours' states, so its weight at the Fermi level can be too high."], "structure": {"cell": {"a": 11.772, "b": 4.954, "c": 8.137, "beta": 132.91}, "sites": [["Sr", "4i", 0.0564, 0, 0.3067], ["Mg", "4i", 0.3211, 0, 0.9078], ["Al", "4i", 0.3519, 0, 0.3058]], "relaxed_in": "r²SCAN", "starting_structure": "a calculated one from the Alexandria database"}, "values": {"filled_shells": {"Al 3p": {"electrons_per_atom": 3.3, "centre_eV": -1.56, "lower_mark_eV": -3.9, "upper_mark_eV": -0.3}}, "states_at_the_fermi_level_per_eV_per_atom": 0.61, "mean_states_per_eV_per_atom_in_ranges_from_the_fermi_level": {"−1.5 to 0 eV": 0.61, "−0.3 to 0 eV": 0.64, "0 to 0.3 eV": 0.54, "0 to 1.5 eV": 0.52}, "shares_at_the_fermi_level_percent": {"Al 3p": 44, "Sr 4d": 38, "the rest": 18}, "states_at_the_fermi_level_per_eV_per_atom_of_its_element": {"Sr 4d": 0.69, "Al 3p": 0.81}}, "ground_state": {"method": "r²SCAN", "program": "our DFT code", "energy_above_hull_meV_per_atom": 39, "magnetic_order": "none"}, "notes_on_the_results": {"notes": ["Within 1.5 eV of the Fermi level the density of states, per eV and atom and averaged over about 0.1 eV, is highest (0.76) at −1.00 eV. It stays above half of that from −1.93 to +0.38 eV, which reaches beyond those 1.5 eV. Within 1.5 eV of the Fermi level it is lowest (0.32) at +0.55 eV."]}, "run_times": {"this_property": ["Our DFT code, r²SCAN single point with density of states, 2 runs (6 atoms, 8×8×8 k-mesh, 15×15×15 k-mesh for the density of states): 19 to 34 s each on 16 vCPUs.", "Of these, the runs added for the analysis of the shells (methods run: r²SCAN) used 9.1 vCPU-minutes.", "Of these, the runs added for the analysis of the Fermi level (methods run: r²SCAN) used 5.1 vCPU-minutes.", "A calculation may also rest on runs that weren't added for it."]}}